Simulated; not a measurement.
{"formula": "MoTe4Br", "space_group": "P-1", "property": "effective masses", "method": {"name": "r²SCAN+rVV10 without spin–orbit coupling or phonons, as the bare bands' conductivity masses, averaged over each edge's carriers at 300 K", "program": "The DFT code and BoltzTraP2 26.3.1", "known_error": "In our tests against HSE06 with spin–orbit coupling, r²SCAN's mean masses were 8% off for the electrons of 12 semiconductors and 13% off for the holes of nine, which were mostly too light."}, "notes": ["A carrier's mass is the harmonic mean over directions.", "The distance to the next band is the least at one k-point, among the states within 0.1 eV of the edge.", "Spin–orbit coupling on its heavy atoms can change the masses markedly.", "Coordinates of k are in the reciprocal axes of the conventional cell.", "The remaining notes are on the crystal's structure and ground state.", "Without spin–orbit coupling, a narrow gap in r²SCAN+rVV10 of a compound of Sb, Te, Hg or Tl can be too wide as well as too narrow."], "values": {"electron_mass_mₑ": 0.49, "electron_masses_by_direction_mₑ": {"at 6° from the normal to the ab plane": 0.25, "at 19° from b": 0.89, "at 6° from a": 1.1}, "electron_mass_within_layers_mₑ": 0.45, "electron_density_of_states_mass_mₑ": 0.98, "effective_density_of_conduction_states_at_300_K_per_cm3": 2.4e+19, "conduction_bottom_at": "near k = (−0.34, 0.58, 0.08)", "distance_to_the_next_conduction_band_eV": 0.3, "hole_mass_mₑ": 1.0, "hole_masses_by_direction_mₑ": {"at 17° from the normal to the ac plane": 0.71, "at 10° from [101]": 1.2, "at 24° from [10−1]": 1.7}, "hole_mass_within_layers_mₑ": 1.0, "hole_density_of_states_mass_mₑ": 1.7, "effective_density_of_valence_states_at_300_K_per_cm3": 5.6e+19, "valence_top_at": "zone-boundary point k = (0, 0.5, −0.5)", "distance_to_the_next_valence_band_eV": 0.26}, "structure": {"cell": {"a": 6.848, "b": 7.882, "c": 7.962, "alpha": 112.76, "beta": 102.87, "gamma": 101.44}, "sites": [["Mo", "2i", 0.2177, 0.5001, 0.4985], ["Te", "2i", 0.0354, 0.3851, 0.7283], ["Te", "2i", 0.1214, 0.8311, 0.6748], ["Te", "2i", 0.3895, 0.3578, 0.1906], ["Te", "2i", 0.4611, 0.2625, 0.5646], ["Br", "2i", 0.2561, 0.901, 0.083]], "relaxed_in": "r²SCAN+rVV10", "starting_structure": "a calculated one from the Materials Project"}, "ground_state": {"method": "r²SCAN+rVV10", "program": "dft", "energy_above_hull_meV_per_atom": 0, "magnetic_order": "none"}, "run_times": {"this_property": ["r²SCAN+rVV10 single point with band energies, 6 runs (12 atoms, 80 k-points): from 8 s (bands at 1 k-point) to 27 s (bands at 320 k-points) on 16 vCPUs (AMD EPYC), summing to 2.0 min.", "BoltzTraP2, band interpolation and Boltzmann transport (12 atoms, 4 bands, 574 irreducible k-points): 6 s on 4 vCPUs (AMD EPYC).", "Together these used 33 vCPU-minutes."]}}